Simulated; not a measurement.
{"material": "amorphous Zr₇₂Ni₂₂Mo₆", "nominal_atomic_percent": {"Mo": 6.0, "Ni": 22.0, "Zr": 72.0}, "how_its_cells_were_made": "The learned potential PET-MAD-S 1.6 cooled 6 melts of about 100 atoms (starting temperature 1800 to 2000 K) at 14 to 16 K/ps, with its pressure corrected to DFT's, to 45% of their starting temperature, and then to 300 K in a few ps. VASP, in r²SCAN at one k-point, without spin, then relaxed each glass's atoms and volume at 0 K. So fast a quench leaves more disorder than a real glass has, and the composition may really crystallise or unmix.", "cells": 6, "density": {"method": "The volume that VASP's r²SCAN gave after the learned potential's quench.", "known_error": "Against 31 measured amorphous metals it was 3% high on average, and its root-mean-square error in a change was 9%.", "g_per_cm3": 7.06}, "resistivity": {"method": "Calculated by the Kubo–Greenwood formula, in r²SCAN without spin, by our plane-wave PAW DFT code, at 500 eV on a shifted 3×3×3 mesh. The formula's delta function is broadened to a half-width of 0.1 eV at 1/e of its height. The cells' conductivities are averaged over the axes and then over the cells. The structure is VASP's relaxed one, with no thermal motion, so the temperature enters only by the Fermi function. Spin–orbit coupling, localisation beyond the cell, and a real sample's impurities, voids and surfaces are left out.", "known_error": "It narrowly missed our bar on 93 measured amorphous metals with under 40% of Mn, Fe and Co. It was about 10% low on average, and the root-mean-square error of the logarithm was 26% (32% among films), against 53% for one constant. By a split made afterwards, the 71 that are based on transition metals give 21% against 28%, with 83% of clearly different pairs in the right order, where our bar is 85%. All ten that measure over 300 µΩ cm came out at 0.4 to 0.7 of that. Only one of the 93 held nitrogen, and none was a boride or phosphide of an early transition metal.", "numerical_tests": "In tests on other cells, a 4×4×4 mesh moved seven resistivities by −2 to +7%. In PBEsol, 200 atoms moved three glasses' by about 1%, and raised a better conductor's by 19%. Our own sum on VASP's matrix elements agreed within 3% in three cells, in r²SCAN and PBEsol.", "at_300_k_microohm_cm": 153.0, "its_standard_error_over_the_cells": 3.0, "by_cell_microohm_cm": {"1": 153.0, "2": 146.0, "3": 158.0, "4": 152.0, "5": 146.0, "6": 161.0}, "at_other_broadenings_microohm_cm": {"0.05 eV": 155.0, "0.2 eV": 148.0, "0.4 eV": 144.0}, "notes_on_the_results": {"cautions": ["Among the checked alloys that were calculated at 100 to 200 µΩ cm, one constant did as well as this method (22%), so a small difference from another such alloy may not be real."]}}, "thermal_conductivity": {"method": "The electrons' part is from the same Kubo–Greenwood sums, in r²SCAN without spin, by our plane-wave PAW DFT code. The vibrations' part is by the harmonic theory of Allen and Feldman, in r²SCAN without spin, by our plane-wave PAW DFT code. That relaxed the atoms of cells 1 and 2 again, and found the force constants by perturbation theory, at 500 eV and Γ with the levels smeared by 0.2 eV. They were interpolated to 4×4×4 wavevectors, and the theory's delta function was given a standard deviation of 0.45 meV. The structure is frozen at every temperature. Anharmonicity and the long free paths of sound waves are left out.", "known_error": "It failed our check on 17 totals from laboratories, with a root-mean-square error of the logarithm of 44%, against 42% for a guess from one resistivity for all. Without one paper's three Fe–Sn films, whose values are indirect, those are 27 and 39%. By a split made afterwards, the seven non-magnetic ones, all bulk glasses of Zr or Pd, give 9 and 15%, but are too few to judge by. The electrons' part has the resistivity's error. In five non-magnetic glasses the vibrations' part was 0.4 to 0.8 of what the measured total leaves after the Wiedemann–Franz law. Only room temperature was compared.", "cautions": ["Some of these results are doubtful; see the notes after them."], "total_at_300_k_w_per_m_k": 5.44, "electrons_part_at_300_k_w_per_m_k": 4.84, "their_lorenz_number_v2_per_k2": 2.46e-08, "vibrations_part_at_300_k_w_per_m_k": 0.6, "total_by_temperature_w_per_m_k": {"100 K": 2.1, "150 K": 2.96, "200 K": 3.8, "250 K": 4.62, "300 K": 5.44, "400 K": 7.09, "500 K": 8.75, "600 K": 10.4}, "notes_on_the_results": {"cautions": ["In cell 2, some interpolated modes away from Γ are imaginary, and are left out."]}}, "thermopower": {"method": "The same Kubo–Greenwood sums, in r²SCAN without spin, by our plane-wave PAW DFT code.", "known_error": "It isn't converged in the mesh or the broadening, and halving or doubling that flipped its sign in about a third of 270 alloys. In three papers' nine glasses, eight of them based on Ca or Ga, its sign was right, and its root-mean-square error was 4 µV/K, against 6 for guessing zero. It didn't follow their changes with composition.", "at_300_k_microvolt_per_k": 1.5, "its_standard_error_over_the_cells": 0.8, "at_other_broadenings_microvolt_per_k": {"0.05 eV": 4.0, "0.2 eV": 1.5}}, "density_of_states": {"method": "Our sums over the same levels, in r²SCAN without spin, by our plane-wave PAW DFT code, each broadened by exp(−x²/s²) with s = 0.15 eV, and counting both spins.", "known_error": "It wasn't checked against measurements. A measured Sommerfeld coefficient is larger than the bare one, by the electrons' coupling to vibrations and spins.", "at_the_fermi_level_per_ev_and_atom": 1.0, "bare_sommerfeld_coefficient_mj_per_k2_and_mole_of_atoms": 2.4, "by_depth_below_the_fermi_level_per_ev_and_atom": {"0.5 eV": 1.18, "1 eV": 1.15, "1.5 eV": 1.14, "2 eV": 1.52, "2.5 eV": 1.94, "3 eV": 1.69, "3.5 eV": 0.86, "4 eV": 0.33, "4.5 eV": 0.21, "5 eV": 0.14, "5.5 eV": 0.11, "6 eV": 0.06, "6.5 eV": 0.03, "7 eV": 0.0, "7.5 eV": 0.0, "8 eV": 0.0}}, "thermodynamics": {"method": "Our harmonic sums over the modes of cells 1 and 2, in r²SCAN without spin, by our plane-wave PAW DFT code, at constant volume and with no part for electrons or spins.", "known_error": "They weren't checked against measurements. They leave out anharmonicity, expansion, the glass transition and the configurational entropy.", "heat_capacity_j_per_g_k": {"100 K": 0.214, "150 K": 0.254, "200 K": 0.271, "250 K": 0.279, "300 K": 0.284, "400 K": 0.289, "500 K": 0.291, "600 K": 0.293}, "vibrational_entropy_at_300_k_j_per_k_and_mole_of_atoms": 38.8, "zero_point_energy_mev_per_atom": 25.2}, "run_times": ["r²SCAN ground state and Kubo–Greenwood sums in our DFT code, 6 runs (100 atoms): 376 to 484 s each on 16 vCPUs (AMD EPYC).", "r²SCAN relaxation, perturbation theory and Allen–Feldman sums in our DFT code, 2 runs (100 atoms): 3,677 to 4,071 s each on 16 vCPUs (AMD EPYC)."]}